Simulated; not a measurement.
{"subject": "Diffusion of H along the Σ11 (332)[1-10] symmetric tilt boundary of Al (fcc)", "series": ["Solutes and the host's own atoms diffusing along the Σ11 (332)[1-10] symmetric tilt boundary of Al (fcc), in which the moving element changes", "Diffusion of H along grain boundaries of Al (fcc), in which the boundary changes", "Diffusion of H along the Σ11 (332)[1-10] symmetric tilt boundary of metals, in which the host changes"], "method": "Plane-wave PAW r²SCAN, at a cutoff of 510 eV, with no spin–orbit coupling, zero-point energy, tunnelling or entropy. The periodic cell has 204 sites and one defect, 8.5 Å from its images. Its size is fixed, as are the atoms at its second boundary, 14.8 Å away. The perfect crystal's cell has 108 sites, and meshes that are about as dense. A learned potential proposed the defect's forms and the hops between them, some of several atoms at once, within about 4.5 Å of the boundary. An optimiser of ours then relaxed on r²SCAN's forces the forms that might be lowest, and the forms and saddles of the lowest routes, aiming at 0.03 eV/Å, on 3 k-points and with a Gaussian smearing of 0.25 eV. Those runs had no spin. Hops in which atoms pass from site to site in a ring round the cell were left out. Each relaxed hop was traced from end to end, in steps that move no atom by more than about 0.7 Å, so a short one may have no points but its ends and its top. No frequencies were calculated. Each energy is a single point on 17 k-points, with a search for lower electronic states, extrapolated from a smearing of 0.15 eV. There the program solves a few k-points and interpolates to the rest, and the search's trials take a coarser mesh. The other methods are such single points on r²SCAN's deciding structures, on 17 k-points, scaled to their own volume of Al: PBEsol (480 eV, lengths × 1.0048) and RPBE (480 eV, lengths × 1.0177). Lengths, charges and moments are r²SCAN's. A route is a chain of hops that carries H on without end, at least partly along the named direction, and its migration barrier is its highest point over that defect's lowest form. Each activation energy counts from the lowest state in its own cell, so where the boundary binds the mover it can have a higher one than the crystal and still carry more. An activation energy adds the cost of forming that defect from the lowest state of H in the same cell, with the host's atoms taken from or given to the perfect crystal. H was made to travel only as an interstitial.", "known_errors": "In random cases without a gap, a second search, twice as hard and on another potential, changed the easiest direction's value by 0.03 eV on average (2% of the mean value), and by over 0.1 eV in 4 of 32, and the other direction's by 0.02 eV on average (1% of the mean value), and by over 0.1 eV in 3 of 32. In tests, mostly of metals' grain boundaries, a new search in a cell of about twice the area changed the easiest direction's value by 0.15 eV on average (8% of the mean value), and by over 0.1 eV in 7 of 12, and the other direction's by 0.13 eV on average (6% of the mean value), and by over 0.1 eV in 3 of 11. One ordered boundary or interface at 0 K isn't a real one, which is more disordered and has many routes.", "lab_check": "This sort missed its lab check, of activation energies in metals. Differences between guests in one metal were off by 0.41 eV, or 148% of their measured size. Differences between metals' self-diffusion were off by 0.50 eV, or 54% of their measured size. Most guests' measurements are of the triple product, which includes segregation, and were compared with the route's top over the guest in the perfect crystal. The median of three of our higher-energy boundaries stood for a polycrystal. Each was taken in its easiest direction, though a real polycrystal needs the harder ones too.", "clean_boundary": {"method": "r²SCAN", "crystal": "fcc", "sigma": 11, "disorientation_deg": 50.48, "energy_J_m2": 0.542, "excess_volume_A": 0.36, "work_of_separation_J_m2": 1.48, "roomiest_hole_radius_A": 2.29, "roomiest_hole_radius_in_the_bulk_A": 2.0, "repeat_in_coincidence_cells": 1, "found_by": "A search of 1,744 trials on interatomic potentials, ranked by the learned PET-MAD, varied the grains' slide, the boundary's number of atoms and its repeat, at the crystal's composition. r²SCAN relaxed the lowest candidates, and this is the lowest of those that ended soundly, or the simplest that ties with it."}, "in_the_perfect_crystal": [{"defect": "H on a site", "searched": {"PET-MAD": {"starts": 5, "forms": 1}, "r²SCAN": {"forms": 1}}, "forms": [{"form": "A", "H": {"neighbours_A": {"Al": [1.84, 1.84, 1.84]}, "next_atom_beyond_those_A": 3.19, "Voronoi_volume_A3": 13.8, "from_the_nearest_Al_site_A": 1.54}, "over_the_lowest_form_eV": {"r²SCAN": 0.0}}], "lowest_form_over_the_lowest_state_of_H_here_eV": {"r²SCAN": 0.32, "PBEsol": 0.42, "RPBE": 0.3}}, {"defect": "H as an interstitial", "searched": {"PET-MAD": {"starts": 23, "forms": 2, "paths": 7}, "r²SCAN": {"forms": 2, "paths": 2, "further_tops_looked_at": 1}}, "forms": [{"form": "A", "H": {"neighbours_A": {"Al": [1.84, 1.85, 1.85, 1.85]}, "next_atom_beyond_those_A": 3.3, "Voronoi_volume_A3": 9.8}, "over_the_lowest_form_eV": {"r²SCAN": 0.0}}], "lowest_form_over_the_lowest_state_of_H_here_eV": {"r²SCAN": 0.0, "PBEsol": 0.0, "RPBE": 0.0}, "main_hops": [{"hop": 1, "between_forms": ["A", "A"], "atoms_that_move_A": [["H", 1.99]], "H_at_the_top": {"neighbours_A": {"Al": [1.78, 1.78, 1.78]}, "next_atom_beyond_those_A": 2.59, "Voronoi_volume_A3": 9.3}, "top_over_its_two_ends_eV": {"r²SCAN": [0.21, 0.21]}, "top_over_the_lowest_form_eV": {"r²SCAN": 0.21}}], "lowest_route_in_any_direction": {"hops_in_a_repeat": 2, "repeat_A": 2.83, "highest_hop": 1, "migration_barrier_eV": {"r²SCAN": 0.21, "PBEsol": 0.17, "RPBE": 0.18}}}], "at_the_boundary": [{"defect": "H on a site", "searched": {"PET-MAD": {"starts": 26, "forms": 11}, "r²SCAN": {"forms": 3}}, "forms": [{"form": "A", "H": {"height_A": 0.02, "neighbours_A": {"Al": [1.84, 1.84, 1.93]}, "next_atom_beyond_those_A": 3.25, "Voronoi_volume_A3": 15.4, "from_the_nearest_Al_site_A": 1.78}, "over_the_lowest_form_eV": {"r²SCAN": 0.0}}, {"form": "B", "H": {"height_A": 0.67, "neighbours_A": {"Al": [1.77, 1.89]}, "next_atom_beyond_those_A": 2.67, "Voronoi_volume_A3": 15.0, "from_the_nearest_Al_site_A": 1.28}, "over_the_lowest_form_eV": {"r²SCAN": 0.07}}], "lowest_form_over_the_lowest_state_of_H_here_eV": {"r²SCAN": 0.38, "PBEsol": 0.52, "RPBE": 0.4}}, {"defect": "H as an interstitial", "searched": {"PET-MAD": {"starts": 85, "forms": 33, "paths": 352}, "r²SCAN": {"forms": 7, "paths": 8, "further_tops_looked_at": 69}}, "forms": [{"form": "A", "H": {"height_A": 0.41, "neighbours_A": {"Al": [1.75, 1.76]}, "next_atom_beyond_those_A": 2.34, "Voronoi_volume_A3": 12.7}, "over_the_lowest_form_eV": {"r²SCAN": 0.0}}, {"form": "B", "H": {"height_A": 1.45, "neighbours_A": {"Al": [1.83, 1.84, 1.84]}, "next_atom_beyond_those_A": 2.7, "Voronoi_volume_A3": 11.8}, "over_the_lowest_form_eV": {"r²SCAN": 0.06}}, {"form": "C", "H": {"height_A": 0.06, "neighbours_A": {"Al": [1.9, 1.92, 1.96, 2.02]}, "next_atom_beyond_those_A": 3.31, "Voronoi_volume_A3": 12.2}, "over_the_lowest_form_eV": {"r²SCAN": 0.08}}, {"form": "D", "H": {"height_A": 0.84, "neighbours_A": {"Al": [1.79, 1.85, 1.86]}, "next_atom_beyond_those_A": 2.69, "Voronoi_volume_A3": 11.4}, "over_the_lowest_form_eV": {"r²SCAN": 0.1}}, {"form": "E", "H": {"height_A": 2.39, "neighbours_A": {"Al": [1.86, 1.86, 1.87, 2.0]}, "next_atom_beyond_those_A": 3.12, "Voronoi_volume_A3": 10.3}, "over_the_lowest_form_eV": {"r²SCAN": 0.24}}], "lowest_form_over_the_lowest_state_of_H_here_eV": {"r²SCAN": 0.0, "PBEsol": 0.0, "RPBE": 0.0}, "main_hops": [{"hop": 1, "between_forms": ["A", "D"], "atoms_that_move_A": [["H", 1.57]], "H_at_the_top": {"height_A": 0.7, "neighbours_A": {"Al": [1.79, 1.9]}, "next_atom_beyond_those_A": 2.25, "Voronoi_volume_A3": 11.6}, "top_over_its_two_ends_eV": {"r²SCAN": [0.17, 0.07]}, "top_over_the_lowest_form_eV": {"r²SCAN": 0.17}}, {"hop": 2, "between_forms": ["A", "C"], "atoms_that_move_A": [["H", 1.59]], "H_at_the_top": {"height_A": 0.31, "neighbours_A": {"Al": [1.82, 1.89]}, "next_atom_beyond_those_A": 2.38, "Voronoi_volume_A3": 12.7}, "top_over_its_two_ends_eV": {"r²SCAN": [0.23, 0.14]}, "top_over_the_lowest_form_eV": {"r²SCAN": 0.23}}, {"hop": 3, "between_forms": ["C", "E"], "atoms_that_move_A": [["H", 3.08]], "H_at_the_top": {"height_A": 1.27, "neighbours_A": {"Al": [1.79, 1.79, 1.8]}, "next_atom_beyond_those_A": 2.49, "Voronoi_volume_A3": 9.8}, "top_over_its_two_ends_eV": {"r²SCAN": [0.37, 0.21]}, "top_over_the_lowest_form_eV": {"r²SCAN": 0.45}}, {"hop": 4, "between_forms": ["D", "E"], "atoms_that_move_A": [["H", 3.61]], "H_at_the_top": {"height_A": 1.71, "neighbours_A": {"Al": [1.93, 1.98, 2.02, 2.06, 2.11, 2.13]}, "next_atom_beyond_those_A": 3.38, "Voronoi_volume_A3": 8.5}, "top_over_its_two_ends_eV": {"r²SCAN": [0.41, 0.27]}, "top_over_the_lowest_form_eV": {"r²SCAN": 0.51}}], "lowest_route_along_[1-10]": {"hops_in_a_repeat": 2, "repeat_A": {"[1-10]": 2.82, "[11-3]": 0.0}, "highest_hop": 1, "migration_barrier_eV": {"r²SCAN": 0.17, "PBEsol": 0.13, "RPBE": 0.16}}, "lowest_route_along_[11-3]": {"hops_in_a_repeat": 8, "repeat_A": {"[1-10]": 5.65, "[11-3]": 13.25}, "highest_hop": 4, "migration_barrier_eV": {"r²SCAN": 0.51, "PBEsol": 0.42, "RPBE": 0.48}}}], "result": {"in the perfect crystal": {"carried_in_r²SCAN_by": "H as an interstitial", "activation_energy_eV": {"r²SCAN": 0.21, "PBEsol": 0.17, "RPBE": 0.18}}, "along [1-10]": {"carried_in_r²SCAN_by": "H as an interstitial", "activation_energy_eV": {"r²SCAN": 0.17, "PBEsol": 0.13, "RPBE": 0.16}}, "along [11-3]": {"carried_in_r²SCAN_by": "H as an interstitial", "activation_energy_eV": {"r²SCAN": 0.51, "PBEsol": 0.42, "RPBE": 0.48}}, "segregation_energy_eV_negative_if_bound": {"r²SCAN": -0.39, "PBEsol": -0.34, "RPBE": -0.33}, "easiest_top_over_the_lowest_state_in_the_perfect_crystal_eV": {"r²SCAN": -0.22, "PBEsol": -0.2, "RPBE": -0.17}, "easiest_direction_less_the_perfect_crystal_eV": {"r²SCAN": -0.04, "PBEsol": -0.04, "RPBE": -0.01}, "agreement": "In r²SCAN, PBEsol and RPBE the difference is within 0.05 eV of zero.", "with_the_segregation_energy_counted": {"about": "That difference plus the segregation energy is the change in the activation energy of the flux of H, while it's dilute and in equilibrium with the perfect crystal. A strongly bound one soon fills its sites, and then gains less.", "easiest_direction_less_the_perfect_crystal_eV": {"r²SCAN": -0.43, "PBEsol": -0.38, "RPBE": -0.34}, "agreement": "The methods agree on the sign. In r²SCAN, PBEsol and RPBE that flux has a lower activation energy along the boundary. They span 0.09 eV, or 21% of the largest."}, "log10_rates": {"about": "The common logarithm of (kT/h) exp(−E/kT), per second, with that activation energy as E. The prefactor is assumed, and entropies and correlation are left out, so it may be off by a few powers of ten.", "at_100_C": {"easiest direction": {"r²SCAN": 10.6, "PBEsol": 11.1, "RPBE": 10.7, "spread": 0.5}, "perfect crystal": {"r²SCAN": 10.1, "PBEsol": 10.6, "RPBE": 10.5, "spread": 0.5}}, "at_400_C": {"easiest direction": {"r²SCAN": 11.9, "PBEsol": 12.2, "RPBE": 11.9, "spread": 0.3}, "perfect crystal": {"r²SCAN": 11.6, "PBEsol": 11.9, "RPBE": 11.8, "spread": 0.3}}}}, "structures": {"of": "H as an interstitial, at the boundary, relaxed in r²SCAN", "cell_A": [[8.4739, 0.0, 0.0], [0.0, 13.2488, 0.0], [0.0, 0.0, 29.6866]], "boundary_at_z_A": 14.84, "symbols": "Al Al Al Al Al Al Al Al Al Al Al Al Al Al Al Al Al Al Al Al Al Al Al Al Al Al Al Al Al Al Al Al Al Al Al Al Al Al Al Al Al Al Al Al Al Al Al Al Al Al Al Al Al Al Al Al Al Al Al Al Al Al Al Al Al Al Al Al Al Al Al Al Al Al Al Al Al Al Al Al Al Al Al Al Al Al Al Al Al Al Al Al Al Al Al Al Al Al Al Al Al Al Al Al Al Al Al Al Al Al Al Al Al Al Al Al Al Al Al Al Al Al Al Al Al Al Al Al Al Al Al Al Al Al Al Al Al Al Al Al Al Al Al Al Al Al Al Al Al Al Al Al Al Al Al Al Al Al Al Al Al Al Al Al Al Al Al Al Al Al Al Al Al Al Al Al Al Al Al Al Al Al Al Al Al Al Al Al Al Al Al Al Al Al Al Al Al Al Al Al Al Al Al Al H", "lowest_form_A": [[0.71, 9.9, 0.59], [2.12, 12.33, 0.63], [0.71, 1.39, 1.27], [2.12, 3.9, 1.68], [0.71, 6.35, 1.85], [0.71, 12.97, 27.83], [2.12, 10.52, 28.0], [0.71, 8.01, 28.41], [2.12, 5.7, 29.05], [0.71, 3.28, 29.09], [3.53, 9.9, 0.59], [4.94, 12.33, 0.63], [3.53, 1.39, 1.27], [4.94, 3.9, 1.68], [3.53, 6.35, 1.85], [3.53, 12.97, 27.83], [4.94, 10.52, 28.0], [3.53, 8.01, 28.41], [4.94, 5.7, 29.05], [3.53, 3.28, 29.09], [6.36, 9.9, 0.59], [7.77, 12.33, 0.63], [6.36, 1.39, 1.27], [7.77, 3.9, 1.68], [6.36, 6.35, 1.85], [6.36, 12.97, 27.83], [7.77, 10.52, 28.0], [6.36, 8.01, 28.41], [7.77, 5.7, 29.05], [6.36, 3.28, 29.09], [2.12, 8.67, 2.56], [0.71, 11.18, 2.96], [2.12, 0.28, 3.39], [0.71, 2.69, 3.8], [2.13, 5.13, 4.16], [0.72, 7.49, 4.65], [2.12, 9.92, 5.07], [0.72, 12.33, 5.54], [2.13, 1.5, 5.93], [0.72, 3.9, 6.34], [2.14, 6.29, 6.77], [0.73, 8.71, 7.18], [2.13, 11.11, 7.65], [0.72, 0.28, 8.07], [2.14, 2.67, 8.5], [0.74, 5.07, 8.91], [2.15, 7.49, 9.3], [0.74, 9.9, 9.75], [2.15, 12.33, 10.19], [0.74, 1.44, 10.68], [2.15, 3.87, 11.04], [0.74, 6.29, 11.44], [2.16, 8.64, 11.87], [0.75, 11.14, 12.25], [2.15, 0.2, 13.03], [0.75, 2.68, 13.16], [2.16, 5.18, 13.56], [0.76, 7.48, 14.2], [2.16, 9.92, 14.24], [2.16, 3.3, 15.44], [0.75, 0.89, 15.5], [2.16, 11.82, 16.12], [0.75, 9.32, 16.53], [2.16, 6.86, 16.68], [0.75, 4.55, 17.41], [2.16, 2.04, 17.82], [0.75, 12.94, 18.25], [2.15, 10.52, 18.65], [0.73, 8.08, 19.0], [2.15, 5.72, 19.49], [0.74, 3.29, 19.92], [2.15, 0.88, 20.39], [0.74, 11.71, 20.79], [2.14, 9.31, 21.19], [0.73, 6.92, 21.61], [2.14, 4.5, 22.04], [0.73, 2.1, 22.5], [2.14, 12.93, 22.92], [0.72, 10.53, 23.35], [2.13, 8.13, 23.75], [0.72, 5.71, 24.15], [2.13, 3.3, 24.61], [0.72, 0.87, 25.04], [2.13, 11.76, 25.52], [0.71, 9.32, 25.88], [2.12, 6.9, 26.3], [0.71, 4.56, 26.72], [2.12, 2.04, 27.12], [4.95, 8.67, 2.56], [3.53, 11.18, 2.96], [4.94, 0.28, 3.39], [3.54, 2.69, 3.8], [4.96, 5.13, 4.16], [3.54, 7.49, 4.64], [4.95, 9.92, 5.07], [3.54, 12.33, 5.53], [4.95, 1.49, 5.93], [3.54, 3.9, 6.34], [4.96, 6.29, 6.77], [3.55, 8.71, 7.18], [4.96, 11.11, 7.65], [3.55, 0.28, 8.07], [4.97, 2.67, 8.5], [3.56, 5.07, 8.91], [4.97, 7.49, 9.3], [3.56, 9.9, 9.76], [4.97, 12.33, 10.19], [3.56, 1.43, 10.69], [4.97, 3.87, 11.04], [3.57, 6.29, 11.45], [4.98, 8.64, 11.87], [3.57, 11.15, 12.27], [4.99, 0.2, 13.03], [3.57, 2.66, 13.16], [4.98, 5.18, 13.57], [3.58, 7.5, 14.21], [4.99, 9.92, 14.24], [4.99, 3.3, 15.44], [3.58, 0.88, 15.49], [4.98, 11.82, 16.12], [3.57, 9.31, 16.52], [4.99, 6.86, 16.68], [3.57, 4.54, 17.4], [4.98, 2.04, 17.82], [3.57, 12.93, 18.24], [4.97, 10.52, 18.65], [3.56, 8.08, 19.0], [4.97, 5.72, 19.49], [3.56, 3.29, 19.92], [4.97, 0.88, 20.39], [3.56, 11.71, 20.78], [4.97, 9.31, 21.19], [3.55, 6.92, 21.61], [4.96, 4.5, 22.04], [3.55, 2.1, 22.5], [4.96, 12.93, 22.92], [3.55, 10.53, 23.35], [4.95, 8.13, 23.75], [3.54, 5.71, 24.15], [4.95, 3.3, 24.61], [3.54, 0.87, 25.04], [4.96, 11.76, 25.52], [3.54, 9.32, 25.88], [4.95, 6.9, 26.3], [3.53, 4.55, 26.72], [4.95, 2.04, 27.12], [7.77, 8.67, 2.56], [6.36, 11.18, 2.96], [7.77, 0.28, 3.39], [6.36, 2.69, 3.8], [7.78, 5.13, 4.16], [6.37, 7.48, 4.64], [7.78, 9.92, 5.07], [6.37, 12.33, 5.54], [7.78, 1.49, 5.93], [6.37, 3.9, 6.34], [7.79, 6.29, 6.77], [6.38, 8.71, 7.18], [7.78, 11.11, 7.64], [6.37, 0.28, 8.07], [7.79, 2.67, 8.5], [6.38, 5.07, 8.91], [7.8, 7.49, 9.3], [6.39, 9.9, 9.75], [7.8, 12.34, 10.18], [6.38, 1.44, 10.68], [7.8, 3.88, 11.04], [6.39, 6.29, 11.45], [7.81, 8.65, 11.88], [6.38, 11.14, 12.24], [7.81, 0.23, 12.98], [6.4, 2.68, 13.16], [7.81, 5.17, 13.55], [6.4, 7.48, 14.2], [7.81, 9.89, 14.26], [7.81, 3.31, 15.44], [6.4, 0.9, 15.5], [7.81, 11.81, 16.17], [6.4, 9.32, 16.53], [7.81, 6.86, 16.68], [6.39, 4.55, 17.41], [7.81, 2.04, 17.83], [6.39, 12.94, 18.25], [7.8, 10.52, 18.68], [6.38, 8.08, 19.0], [7.8, 5.73, 19.49], [6.39, 3.29, 19.92], [7.8, 0.88, 20.39], [6.38, 11.72, 20.79], [7.79, 9.3, 21.19], [6.37, 6.91, 21.61], [7.79, 4.5, 22.04], [6.38, 2.1, 22.5], [7.79, 12.92, 22.92], [6.37, 10.53, 23.35], [7.78, 8.13, 23.75], [6.37, 5.71, 24.15], [7.78, 3.3, 24.61], [6.37, 0.87, 25.04], [7.78, 11.76, 25.52], [6.36, 9.32, 25.88], [7.77, 6.9, 26.3], [6.36, 4.56, 26.72], [7.77, 2.04, 27.13], [-0.69, 11.64, 14.43]], "top_of_the_easiest_route_A": [[0.71, 9.9, 0.59], [2.12, 12.33, 0.63], [0.71, 1.39, 1.27], [2.12, 3.9, 1.68], [0.71, 6.35, 1.85], [0.71, 12.97, 27.83], [2.12, 10.52, 28.0], [0.71, 8.01, 28.41], [2.12, 5.7, 29.05], [0.71, 3.28, 29.09], [3.53, 9.9, 0.59], [4.94, 12.33, 0.63], [3.53, 1.39, 1.27], [4.94, 3.9, 1.68], [3.53, 6.35, 1.85], [3.53, 12.97, 27.83], [4.94, 10.52, 28.0], [3.53, 8.01, 28.41], [4.94, 5.7, 29.05], [3.53, 3.28, 29.09], [6.36, 9.9, 0.59], [7.77, 12.33, 0.63], [6.36, 1.39, 1.27], [7.77, 3.9, 1.68], [6.36, 6.35, 1.85], [6.36, 12.97, 27.83], [7.77, 10.52, 28.0], [6.36, 8.01, 28.41], [7.77, 5.7, 29.05], [6.36, 3.28, 29.09], [2.12, 8.67, 2.56], [0.71, 11.18, 2.96], [2.12, 0.28, 3.39], [0.72, 2.7, 3.8], [2.13, 5.14, 4.16], [0.72, 7.49, 4.65], [2.13, 9.93, 5.07], [0.72, 12.33, 5.54], [2.13, 1.5, 5.93], [0.72, 3.91, 6.34], [2.14, 6.31, 6.77], [0.73, 8.72, 7.19], [2.14, 11.13, 7.66], [0.73, 0.29, 8.07], [2.15, 2.69, 8.49], [0.74, 5.1, 8.91], [2.15, 7.51, 9.31], [0.74, 9.92, 9.76], [2.16, 12.35, 10.2], [0.74, 1.47, 10.67], [2.16, 3.9, 11.03], [0.75, 6.31, 11.45], [2.17, 8.66, 11.87], [0.78, 11.16, 12.27], [2.17, 0.24, 13.0], [0.75, 2.7, 13.15], [2.17, 5.18, 13.56], [0.78, 7.47, 14.22], [2.18, 9.91, 14.26], [2.15, 3.29, 15.43], [0.73, 0.86, 15.46], [2.13, 11.81, 16.12], [0.74, 9.3, 16.54], [2.16, 6.84, 16.69], [0.73, 4.53, 17.4], [2.14, 2.02, 17.81], [0.72, 12.92, 18.24], [2.13, 10.51, 18.66], [0.72, 8.06, 19.01], [2.14, 5.71, 19.49], [0.73, 3.28, 19.92], [2.13, 0.87, 20.38], [0.72, 11.7, 20.78], [2.13, 9.29, 21.19], [0.72, 6.9, 21.61], [2.13, 4.49, 22.03], [0.72, 2.08, 22.5], [2.13, 12.92, 22.92], [0.71, 10.52, 23.35], [2.12, 8.12, 23.76], [0.71, 5.7, 24.15], [2.12, 3.29, 24.61], [0.71, 0.86, 25.04], [2.12, 11.75, 25.52], [0.71, 9.32, 25.88], [2.12, 6.9, 26.3], [0.7, 4.55, 26.72], [2.12, 2.04, 27.12], [4.95, 8.67, 2.56], [3.54, 11.18, 2.96], [4.95, 0.28, 3.39], [3.54, 2.7, 3.8], [4.96, 5.14, 4.16], [3.54, 7.5, 4.65], [4.95, 9.93, 5.08], [3.54, 12.34, 5.54], [4.96, 1.5, 5.93], [3.55, 3.91, 6.34], [4.97, 6.31, 6.77], [3.56, 8.72, 7.19], [4.96, 11.13, 7.65], [3.56, 0.29, 8.07], [4.97, 2.69, 8.5], [3.56, 5.1, 8.91], [4.97, 7.51, 9.31], [3.57, 9.92, 9.78], [4.99, 12.35, 10.2], [3.56, 1.46, 10.68], [4.98, 3.9, 11.04], [3.58, 6.31, 11.45], [4.99, 8.67, 11.88], [3.6, 11.18, 12.3], [4.99, 0.26, 12.98], [3.57, 2.7, 13.15], [4.99, 5.19, 13.57], [3.59, 7.49, 14.21], [4.97, 9.9, 14.28], [4.98, 3.29, 15.43], [3.56, 0.87, 15.48], [4.94, 11.8, 16.15], [3.56, 9.29, 16.55], [4.98, 6.84, 16.68], [3.56, 4.53, 17.4], [4.97, 2.02, 17.81], [3.55, 12.92, 18.24], [4.96, 10.5, 18.66], [3.55, 8.06, 19.01], [4.96, 5.71, 19.48], [3.55, 3.28, 19.92], [4.96, 0.87, 20.38], [3.55, 11.7, 20.78], [4.96, 9.29, 21.19], [3.54, 6.9, 21.61], [4.95, 4.49, 22.03], [3.54, 2.08, 22.5], [4.96, 12.92, 22.92], [3.54, 10.52, 23.35], [4.95, 8.12, 23.76], [3.54, 5.7, 24.15], [4.94, 3.3, 24.61], [3.54, 0.86, 25.04], [4.95, 11.75, 25.52], [3.54, 9.32, 25.88], [4.94, 6.9, 26.3], [3.53, 4.55, 26.72], [4.95, 2.04, 27.12], [7.77, 8.67, 2.56], [6.36, 11.18, 2.96], [7.77, 0.28, 3.39], [6.36, 2.7, 3.8], [7.78, 5.14, 4.16], [6.37, 7.5, 4.65], [7.78, 9.93, 5.08], [6.37, 12.33, 5.54], [7.78, 1.5, 5.93], [6.37, 3.91, 6.34], [7.79, 6.31, 6.77], [6.38, 8.72, 7.19], [7.79, 11.13, 7.65], [6.38, 0.29, 8.07], [7.8, 2.69, 8.5], [6.39, 5.1, 8.91], [7.8, 7.51, 9.3], [6.39, 9.92, 9.76], [7.8, 12.35, 10.2], [6.38, 1.47, 10.66], [7.8, 3.9, 11.03], [6.4, 6.32, 11.46], [7.81, 8.68, 11.87], [6.42, 11.17, 12.29], [7.83, 0.28, 12.95], [6.4, 2.7, 13.15], [7.81, 5.18, 13.57], [6.41, 7.51, 14.2], [7.88, 9.86, 14.25], [7.8, 3.28, 15.43], [6.38, 0.87, 15.47], [7.77, 11.8, 16.12], [6.39, 9.3, 16.53], [7.81, 6.85, 16.67], [6.38, 4.53, 17.4], [7.79, 2.02, 17.81], [6.38, 12.92, 18.24], [7.78, 10.5, 18.66], [6.37, 8.07, 19.0], [7.79, 5.71, 19.48], [6.38, 3.28, 19.92], [7.78, 0.87, 20.38], [6.37, 11.7, 20.78], [7.78, 9.29, 21.19], [6.37, 6.9, 21.61], [7.78, 4.49, 22.03], [6.37, 2.08, 22.5], [7.78, 12.92, 22.92], [6.36, 10.53, 23.35], [7.77, 8.12, 23.75], [6.36, 5.7, 24.15], [7.77, 3.3, 24.61], [6.36, 0.86, 25.04], [7.78, 11.75, 25.52], [6.36, 9.32, 25.88], [7.77, 6.9, 26.3], [6.35, 4.55, 26.72], [7.77, 2.04, 27.12], [-1.66, 11.3, 14.14]]}, "run_times": ["search for forms and paths on the learned potential PET-MAD, 18 runs (108 to 205 atoms): 2 to 1,144 s each on 8 vCPUs (AMD EPYC, Intel Xeon).", "search for forms and paths on the learned potential PET-MAD (205 atoms): 7,040 s on 16 vCPUs (AMD EPYC).", "force constants on the learned potential PET-MAD, from which DFT's optimiser starts, 11 runs (204 to 205 atoms): 67 to 272 s each on 8 vCPUs (AMD EPYC, Intel Xeon).", "r²SCAN relaxations of forms, paths and saddles in the DFT code, 17 runs (204 to 205 atoms): 11 to 141 s each on one H100.", "r²SCAN single point, with a search for lower electronic states, in the DFT code, 12 runs (204 to 205 atoms): 23 to 32 s each on one H100.", "PBEsol stresses of the perfect crystal, for its lattice, in the DFT code (1 atoms): 4 s on 16 vCPUs (AMD EPYC).", "PBEsol single point, with a search for lower electronic states, in the DFT code, 6 runs (204 to 205 atoms): 18 to 22 s each on one H100.", "RPBE stresses of the perfect crystal, for its lattice, in the DFT code (1 atoms): 4 s on 16 vCPUs (AMD EPYC).", "RPBE single point, with a search for lower electronic states, in the DFT code, 6 runs (204 to 205 atoms): 19 to 21 s each on one H100.", "r²SCAN relaxations of forms, paths and saddles in the DFT code, 4 runs (108 to 109 atoms): 53 to 282 s each on 8 vCPUs (AMD EPYC).", "r²SCAN single point, with a search for lower electronic states, in the DFT code (108 atoms): 115 s on 16 vCPUs (AMD EPYC).", "PBEsol single point, with a search for lower electronic states, in the DFT code (108 atoms): 13 s on one H200.", "RPBE single point, with a search for lower electronic states, in the DFT code (108 atoms): 16 s on one H200.", "r²SCAN single point, with a search for lower electronic states, in the DFT code, 3 runs (108 to 109 atoms): 123 to 138 s each on 8 vCPUs (AMD EPYC).", "PBEsol single point, with a search for lower electronic states, in the DFT code, 3 runs (108 to 109 atoms): 55 to 62 s each on 8 vCPUs (AMD EPYC).", "RPBE single point, with a search for lower electronic states, in the DFT code, 3 runs (108 to 109 atoms): 65 to 79 s each on 8 vCPUs (AMD EPYC)."]}